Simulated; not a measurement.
{"formula": "Rb2BaPb2S4", "space_group": "C2/m", "property": "refractive index and optical absorption", "method": {"name": "r²SCAN+rVV10 by independent particles, moved to HSE06's gap, without excitons, local fields, phonons or spin–orbit coupling", "program": "dft", "known_error": "In our tests on 54 crystals with direct gaps over 1.2 eV, it missed the refractive index measured below the gap by 3% on average, while Abbe numbers were about a quarter too high, and absorption near the edge was often only half the measured."}, "notes": ["If p, d or f levels of Pb form a band edge, spin–orbit coupling mixes them, which can brighten a weak or forbidden transition, though not one that parity forbids, and can shrink the spread between polarisations.", "The onsets share the error of HSE06's gap. In our tests on 56 compounds of Tl, Pb or Bi, HSE06 without spin–orbit coupling missed the measured gap by 0.5 eV on average, and was usually too wide.", "The remaining notes are on the crystal's structure and ground state.", "With spin–orbit coupling a gap in r²SCAN+rVV10 is usually too narrow, so it needn't be nearer the real one than the gap without."], "caution": "Some of these results are doubtful; see the notes after them.", "structure": {"cell": {"a": 18.451, "b": 4.222, "c": 8.503, "beta": 118.49}, "sites": [["Rb", "4i", 0.1138, 0, 0.5411], ["Ba", "2a", 0, 0, 0], ["Pb", "4i", 0.3093, 0, 0.9513], ["S", "4i", 0.1893, 0, 0.2515], ["S", "4i", 0.4585, 0, 0.2215]], "relaxed_in": "r²SCAN+rVV10", "starting_structure": "a calculated one from the Alexandria database"}, "values": {"refractive_index_at_long_wavelengths": 2.39, "electronic_permittivity": 5.69, "refractive_index_at_589_nm": 2.67, "refractive_index_at_589_nm_by_polarisation": {"at 56° from c": 2.5, "at 27° from a": 2.67, "along b": 2.84}, "birefringence_at_long_wavelengths": 0.182, "birefringence_at_589_nm": 0.339, "abbe_number": null, "onset_of_direct_absorption_at_1_per_μm_eV": 2.02, "onset_above_band_gap_eV": 0.16, "onset_of_direct_absorption_at_10_per_μm_eV": 3.02, "direct_absorption_at_589_nm_per_μm": 1.3, "efficiency_of_an_ideal_solar_cell_0.5_μm_thick_by_direct_absorption_percent": 20.4}, "ground_state": {"method": "r²SCAN+rVV10", "program": "dft", "energy_above_hull_meV_per_atom": 45, "magnetic_order": "none"}, "notes_on_the_results": {"notes": ["Every transition is moved up by 0.34 eV, which makes the least direct gap 1.88 eV, as in HSE06. The band gap in HSE06 is 1.86 eV, and without phonons nothing is absorbed between the two.", "The transition across r²SCAN+rVV10's least direct gap, at Γ, is weak: its Kane energy 2|p|²/m is 0.56 eV, as a mean over polarisations. The first transition at that point whose mean Kane energy is 1 eV or more lies 0.84 eV higher.", "Some polarisation reaches 1 per μm at 1.90 eV, and at 2.71 eV all of them do, a spread of 0.81 eV. The first polarisation lies at 29° from c and the last at 57° from a, 89° apart.", "Up to 9 eV, the mean ε₂, smoothed by 0.1 eV, has peaks of 7.9 at 5.1 eV and 5.3 at 7.1 eV.", "Light of 589 nm lies above the direct gap, so the index there is the real part of a complex one, which we haven't tested and which can change fast with the wavelength. The mean index rises by 0.1581 from 656 to 486 nm, for an Abbe number of 10.6, which doesn't count, since the crystal absorbs at or near those wavelengths.", "Sunlight (AM1.5G) offers 18.0 mA/cm² above the band gap of 1.86 eV, of which a film 500 nm thick on a mirror, with no reflection at its front, absorbs 14.2. With only the radiative loss of a perfect absorber with that gap, a film's efficiency would be 20.4%.", "Spin–orbit coupling, which is left out, narrows the least direct gap by 0.15 eV, and may move the onsets by as much.", "The remaining notes are on the crystal's structure and ground state.", "Spin–orbit coupling narrows the gap in r²SCAN+rVV10 little, if at all. In our tests on such compounds of Pb, Bi or Po, that gap was typically 20 to 30% narrower than HSE06's, which may itself be too wide."]}, "run_times": {"this_property": ["HSE06 single point with band energies (9 atoms, 36 k-points, bands at 3 k-points): 17 s on 16 vCPUs (Intel Xeon).", "r²SCAN+rVV10 single point with independent-particle optics (9 atoms, 64 k-points, 32-point k-mesh for the optics, 96 bands, k·p interpolation between the k-points): 49 s on 4 vCPUs (Intel Xeon).", "r²SCAN+rVV10 single point with independent-particle optics (9 atoms, 64 k-points, 1 k-point for the optics, 24 empty bands): 36 s on 4 vCPUs (Intel Xeon).", "Together these used 10 vCPU-minutes."]}}